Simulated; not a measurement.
{"formula": "HfMnGe", "space_group": "P4/nmm", "property": "magnetocrystalline anisotropy and orbital moments", "method": {"name": "r²SCAN with spin–orbit coupling, in the projected form, by second variation, summed by tetrahedra", "program": "dft", "known_error": "On 20 ferromagnetic metals in our tests, given their measured structures and orders, it had the measured easy direction for 16 and the anisotropy constant within a factor of two for 10, but another order can reverse its sign. r²SCAN has no unique form for spins that can tilt. On 60 random magnets with small cells, in the DFT code but with smearing, older PAW data and coarser k-meshes, the spin–orbit part in its multicollinear form, which we trust less, differed from the projected form's by a median of 21%, and had the other sign for 6. In the projected form, second variation came within 10% of self-consistent runs for 56 of the 58 of those that had both."}, "notes": ["The anisotropy field is 2K/M, the magnetic hardness is √(K/μ₀M²), and the bound on the energy product is for a coercivity as large as that field.", "With so heavy an element, second variation can be a third off a self-consistent result.", "The anisotropy is for 0 K, and includes the dipolar energy. We haven't tested the orbital moments against measurements.", "The remaining notes are on the crystal's structure and ground state.", "r²SCAN can give a metal moments that are too large, or that the real one lacks, and can choose the wrong order.", "r²SCAN's large moments on Mn made several metals' volumes over 5% too large in our tests."], "caution": "The crystal's structure or ground state is in some doubt; see the notes after the results.", "values": {"anisotropy_constant_MJ_per_m3": 2.15, "anisotropy_energy_meV_per_magnetic_atom": 0.67, "easy_axis": "c", "direction_is_clear_of_the_k_point_error": true, "anisotropy_field_T": 7.1, "magnetic_hardness_parameter": 2.16, "bound_on_the_energy_product_kJ_per_m3": 115, "spin_magnetisation_T": 0.76, "orbital_moments_μB": {"spins along c": {"Hf": 0.001, "Mn": 0.007, "Ge": 0.002}, "spins along a": {"Hf": -0.034, "Mn": 0.015, "Ge": 0.0}}}, "structure": {"origin_choice": 2, "cell": {"a": 3.817, "c": 6.898}, "sites": [["Hf", "2c", 0.25, 0.25, 0.3442], ["Mn", "2a", 0.75, 0.25, 0], ["Ge", "2c", 0.25, 0.25, 0.7444]], "relaxed_in": "r²SCAN", "starting_structure": "a calculated one from the Alexandria database"}, "ground_state": {"method": "r²SCAN", "program": "dft", "energy_above_hull_meV_per_atom": 53, "magnetic_order": "ferromagnetic", "kind_of_order_is_decided_in_this_method": false}, "notes_on_the_results": {"notes": ["Spin–orbit coupling is added to the collinear state by second variation. In r²SCAN the spin moments within atomic spheres are Hf −0.09, Mn 3.44, Ge −0.05 μB.", "The easy axis is c. Spins at right angles to it, along a, cost 0.67 meV per magnetic atom more, so K = 2.15 MJ/m³, to within about 0.06 from the k-points and how they are summed.", "In meV per magnetic atom, the energy along a less that along c is made of +0.81 from spin–orbit coupling in second variation with smearing, +0.01 from removing the smearing and −0.14 from the dipolar fields between the atoms (without a sample's shape). Half the change in each element's spin–orbit energy is Hf +0.63, Mn +0.22, Ge +0.00. That splits what two elements cause together equally between them, and would add up to the first part if second order were exact.", "Orbital moments are means over a site's atoms, projected on orthogonalised (Löwdin) atomic orbitals, in second variation, and positive where parallel to the atom's spin.", "The dipolar part is summed over the spin density of the run without spin–orbit coupling. It leaves out each atom's field on itself, taking an atom to be all the points that lie nearest to it.", "In its projected form, r²SCAN sees the spin density only along the direction that is being tested, so a tilt of the spins away from that direction has no exchange field.", "The finest k-mesh has 3,456 points. The directions' energies are summed on it by tetrahedra, which have no smearing but converge more slowly with the k-mesh. The density, the spin and orbital moments and the elements' shares have a Gaussian smearing of 0.1 eV. The PAW data and the cutoff, of 528 eV, are the defaults of the DFT code.", "The remaining notes are on the crystal's structure and ground state.", "The crystal lies 53 meV per atom above another structure of this formula, one from the Materials Project in space group P-62m.", "The magnetic order is undecided, since the lowest states are too close to rank with confidence."]}, "run_times": {"this_property": ["r²SCAN single point (6 atoms, 432 k-points, spin-polarised): 16 s on 4 vCPUs (Intel Xeon).", "NumPy and SciPy, dipolar sum over the spin density: 3 s on 4 vCPUs (Intel Xeon).", "r²SCAN single point with force-theorem magnetic anisotropy, continued from the converged state (6 atoms, 432 k-points, 3,456-point k-mesh for the non-self-consistent bands, spin-polarised): 2.4 min on 4 vCPUs (Intel Xeon).", "Together these used 11 vCPU-minutes."]}}